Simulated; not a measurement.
{"material": "amorphous Si₈₂Zr₁₈ oxynitride with 67% N", "nominal_atomic_percent": {"N": 40.18, "O": 19.79, "Si": 32.82, "Zr": 7.21}, "how_its_cells_were_made": "The learned potential PET-MAD-S 1.6 cooled 6 melts of about 100 atoms (starting temperature 3600 to 4100 K) at 80 to 90 K/ps, with its pressure corrected to DFT's, to 45% of their starting temperature, and then to 300 K in a few ps. VASP, in r²SCAN+rVV10 without spin, then relaxed each glass's atoms and volume at 0 K. Springs kept the hot anions from pairing. So fast a quench leaves more disorder than a real glass has, and the composition may really crystallise or unmix.", "cell": "Number 2 of 6. One cell's values scatter about the glass's.", "atoms_in_the_cell": {"N": 40, "O": 20, "Si": 33, "Zr": 7}, "structure": {"method": "A learned potential's quench, last relaxed in r²SCAN+rVV10 by our DFT code.", "cubic_cell_side_angstrom": 10.513, "positions_angstrom": {"N": [[6.2, 1.14, 2.21], [0.42, 5.74, 1.08], [6.63, 3.99, 1.37], [1.49, 1.34, 9.07], [4.63, 6.94, 4.01], [2.82, 6.26, 5.71], [7.05, 2.42, 9.49], [9.67, 6.42, 8.92], [2.07, 10.35, 1.02], [1.55, 7.79, 7.95], [9.66, 2.53, 4.78], [2.37, 5.05, 3.07], [0.62, 4.18, 9.18], [5.88, 10.41, 7.34], [7.17, 7.47, 8.16], [6.74, 3.22, 3.95], [4.69, 8.97, 2.26], [6.47, 9.29, 4.38], [4.94, 4.18, 9.67], [8.95, 1.14, 8.09], [4.58, 1.59, 5.21], [8.3, 7.29, 0.38], [1.48, 1.0, 5.79], [2.78, 10.44, 3.63], [5.02, 5.31, 7.25], [4.34, 7.91, 8.01], [1.75, 7.75, 2.41], [2.72, 4.2, 0.65], [0.44, 8.24, 10.48], [1.96, 2.13, 2.34], [9.55, 7.77, 2.46], [0.14, 5.75, 6.55], [4.43, 4.52, 4.8], [1.12, 8.17, 5.2], [4.82, 6.43, 0.9], [4.33, 3.09, 2.7], [2.72, 5.94, 9.5], [7.17, 2.46, 6.48], [10.48, 0.25, 3.09], [3.17, 8.38, 10.39]], "O": [[8.71, 2.37, 2.21], [7.59, 9.49, 1.93], [8.79, 4.0, 7.83], [4.06, 1.28, 0.1], [9.66, 8.99, 8.14], [6.8, 7.09, 2.71], [5.69, 9.3, 10.33], [8.09, 0.67, 3.97], [0.42, 2.82, 7.14], [3.54, 9.72, 6.06], [2.86, 3.57, 7.87], [0.01, 5.78, 3.88], [7.34, 5.19, 9.57], [4.96, 2.3, 7.81], [8.8, 7.37, 5.24], [9.18, 9.84, 5.81], [1.8, 3.59, 5.14], [8.36, 4.83, 5.27], [3.67, 10.43, 8.71], [5.86, 7.21, 6.06]], "Si": [[1.45, 5.05, 10.38], [6.97, 10.4, 3.13], [8.02, 3.23, 5.18], [1.49, 0.59, 2.52], [2.7, 4.82, 4.73], [4.69, 8.25, 0.69], [3.0, 0.59, 5.22], [7.98, 7.93, 1.89], [1.06, 6.1, 2.64], [9.95, 7.17, 0.88], [5.02, 3.0, 4.27], [8.02, 6.63, 9.36], [9.39, 1.49, 3.42], [5.73, 1.51, 6.57], [1.47, 2.89, 8.42], [0.06, 7.88, 8.84], [9.56, 5.91, 5.21], [5.66, 8.15, 3.43], [4.44, 3.89, 8.08], [2.94, 7.5, 8.93], [4.36, 9.55, 7.49], [7.09, 2.66, 2.31], [6.56, 3.92, 10.18], [2.66, 0.57, 9.96], [5.68, 6.84, 7.68], [4.65, 6.06, 5.61], [3.92, 5.25, 10.48], [1.39, 6.99, 6.41], [8.06, 2.53, 8.07], [2.73, 3.56, 2.21], [1.83, 8.63, 0.89], [0.7, 2.49, 5.57], [10.08, 4.98, 8.06]], "Zr": [[7.62, 8.75, 6.36], [5.4, 5.28, 2.57], [4.13, 0.88, 2.16], [10.08, 8.93, 4.18], [10.47, 0.27, 7.49], [5.77, 0.66, 9.52], [2.9, 8.25, 4.05]]}}, "density": {"method": "The volume that VASP's r²SCAN+rVV10 gave after the learned potential's quench.", "known_error": "It was 4% from the measured density (root mean square) in 45 oxide glasses and dense films.", "g_per_cm3": 3.5}, "thermal_conductivity": {"method": "Calculated by the harmonic theory of Allen and Feldman, in r²SCAN+rVV10 without spin, by our plane-wave PAW DFT code. That relaxed the cell's atoms again at its volume, to 0.003 eV/Å, and found its force constants by perturbation theory, at 500 eV and Γ. They were interpolated to 4×4×4 wavevectors, with the long-ranged forces of the Born charges. A mode's diffusivity sums its couplings to the others by the heat flux, and we gave that sum's delta function a Gaussian's standard deviation of 1.6 meV, which is four spacings of the lower half of the modes. The modes have Bose–Einstein statistics, and the structure is frozen at every temperature. Anharmonicity, the long free paths of sound waves, any electrons' heat and a film's interfaces are left out.", "known_error": "It usually reads low, and it failed its check on films. For about 55 bulk oxide glasses at room temperature, it gave a median 0.8 of the measured value, and 0.65 to 1.1 for eight in ten. About a quarter of those were measured as diffusivities, which we multiplied by our own heat capacities. For 19 oxide and nitride films the median was 0.8 too, but that range was 0.5 to 1.6, and it predicted the changes between one laboratory's films no better than assuming none. In–Zn and In–Ga–Zn oxides read 0.45 to 0.75, and no oxide of Hf or Zr could be checked. Other temperatures are nearly unchecked, and the cold values can be much lower still, as Si₃N₄'s was at 100 K.", "at_300_k_w_per_m_k": 1.11, "along_x_y_and_z_at_300_k_w_per_m_k": [1.13, 1.06, 1.15], "by_temperature_w_per_m_k": {"100 K": 0.43, "150 K": 0.674, "200 K": 0.863, "250 K": 1.01, "300 K": 1.11, "400 K": 1.26, "500 K": 1.35, "600 K": 1.4}}, "dielectric_response": {"method": "Perturbation theory in r²SCAN+rVV10 by our DFT code, on a shifted 2×2×2 mesh, with the ions' part from the harmonic modes at Γ. One soft mode can dominate that part in a cell.", "known_error": "These weren't themselves checked against measurements. In 356 oxide cells both constants were a median 2% above those of a method in VASP, whose static constant erred by about 25% against measured oxides. That one was 1.6 to 1.8 times too high for five of nine films with much La or Zr, and only 0.4 to 0.6 of the four highest measured constants, those of Nb₂O₅, SrTa₂O₆, LaLuO₃ and a bismuth borate.", "electronic_dielectric_constant": 4.2, "static_dielectric_constant": 11.6, "mean_born_charges_e": {"N": -2.52, "O": -2.18, "Si": 3.38, "Zr": 4.68}}, "run_times": ["r²SCAN+rVV10 relaxation, perturbation theory with a field and Allen–Feldman sums in our DFT code (100 atoms): 386 s on 16 vCPUs (AMD EPYC)."]}